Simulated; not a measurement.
{"formula": "Ba5(BO3)3(CN)", "space_group": "C222_1", "property": "orbital make-up of the electronic states", "method": {"name": "r²SCAN, with Löwdin's projections of the states", "program": "our DFT code", "known_error": "In our tests on 61 crystals, our DFT code and VASP agreed within 0.05 eV on a centre and 1 point on a share nine times in ten, but another choice of orbitals often changes a share by 10 to 60% of itself, and typically moves a centre by 0.1 eV, or by 0.3 for an early metal's d and 0.7 for a metal's p."}, "notes": ["Our DFT code projects the states on free atoms' orbitals, made orthogonal by Löwdin's method, and our own script averages over energy, so counts and shares are approximate.", "A shell's centre is the mean energy of the middle 80% of its filled states, over all its element's atoms, and its marks are the means around their 10% and 90% points. Its count includes its share of the bonds, so a formally empty shell has one too.", "What a shell has below the lowest energy that is counted, as in the 2s bands of N, O and F, is left out, so its count can be short.", "Energies are from the valence-band top, and states are counted down to −12 eV, or −17 for Ba 5p. A shell may have gaps between its marks, so its centre is a mean and needn't be a level. Weight in a distant band can pull a mark far out, and the centre too.", "The shares of the highest filled and the lowest empty state are means over any states that are degenerate with them. Those within 0.3 eV can differ, since a flatter band nearby can outweigh that state.", "The rest of the states lies in shells that aren't named, such as most elements' outer s, or in no orbital, as between the atoms. Most metals' empty p shells aren't projected on, so their neighbours' counts and shares take in part of that weight.", "The empty d shell of Ba is projected on for the shares, and not for the counts.", "The d shell of Ba is wide enough to take in part of the neighbours' states, so its weight in the filled states can be too high.", "These states are calculated without spin–orbit coupling, which would split Ba 5p.", "The remaining notes are on the crystal's structure and ground state.", "The gap in r²SCAN is typically 20 to 30% too narrow, by our tests."], "values": {"filled_shells": {"Ba 5p": {"electrons_per_atom": 5.9, "centre_eV": -10.86, "lower_mark_eV": -11.2, "upper_mark_eV": -9.6}, "B 2p": {"electrons_per_atom": 1.1, "centre_eV": -3.79, "lower_mark_eV": -5.5, "upper_mark_eV": -3.2}, "C 2p": {"electrons_per_atom": 2.5, "centre_eV": -3.46, "lower_mark_eV": -5.3, "upper_mark_eV": -2.3}, "O 2p": {"electrons_per_atom": 5.2, "centre_eV": -2.25, "lower_mark_eV": -4.9, "upper_mark_eV": -0.6}, "N 2p": {"electrons_per_atom": 3.7, "centre_eV": -4.17, "lower_mark_eV": -5.9, "upper_mark_eV": -2.7}}, "shares_within_0.3_eV_of_the_valence_band_top_percent": {"O 2p": 93, "Ba 5d": 4, "the rest": 3}, "shares_within_0.3_eV_of_the_conduction_band_bottom_percent": {"Ba 5d": 35, "C 2p": 33, "N 2p": 20, "O 2p": 3, "the rest": 9}, "shares_of_the_highest_filled_state_percent": {"O 2p": 95, "Ba 5d": 2, "the rest": 3}, "shares_of_the_lowest_empty_state_percent": {"Ba 5d": 38, "C 2p": 34, "N 2p": 18, "O 2p": 2, "the rest": 7}}, "structure": {"cell": {"a": 10.475, "b": 14.746, "c": 8.013}, "sites": [["Ba", "4a", 0.2412, 0, 0], ["Ba", "4b", 0, 0.3609, 0.25], ["Ba", "4b", 0, 0.6449, 0.25], ["Ba", "8c", 0.1361, 0.1282, 0.434], ["B", "4a", 0.6268, 0, 0], ["B", "8c", 0.1948, 0.2102, 0.0306], ["C", "4b", 0, 0.8835, 0.25], ["O", "4a", 0.494, 0, 0], ["O", "8c", 0.1209, 0.1484, 0.117], ["O", "8c", 0.1448, 0.2941, 0.9912], ["O", "8c", 0.1799, 0.3119, 0.488], ["O", "8c", 0.1909, 0.4984, 0.1511], ["N", "4b", 0, 0.9629, 0.25]], "relaxed_in": "r²SCAN", "starting_structure": "a calculated one from the Materials Project"}, "ground_state": {"method": "r²SCAN", "program": "our DFT code", "energy_above_hull_meV_per_atom": 20, "magnetic_order": "none"}, "notes_on_the_results": {"notes": ["The highest energy at which Ba 5p holds most of the states is −10.45 eV, and the next band begins 4.45 eV above that."]}, "run_times": {"this_property": ["Our DFT code, r²SCAN single point with density of states, 2 runs (38 atoms, 3×3×3 k-mesh, 7×7×7 k-mesh for the density of states): 2.2 to 2.6 min each on 16 vCPUs (AMD EPYC).", "Of these, the runs added for the analysis of the shells (methods run: r²SCAN) used 35 vCPU-minutes.", "Of these, the runs added for the analysis of the band edges (methods run: r²SCAN) used 42 vCPU-minutes.", "A calculation may also rest on runs that weren't added for it."]}}